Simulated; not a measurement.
{"material": "amorphous SiO₂/largely crystalline HfO₂ with an oxide layer of 50% Ge and 50% Mo", "family": "dipole layers between amorphous silica and largely crystalline hafnia", "design": {"dopant": "Mo", "codopant": "Ge", "share": 50}, "added_cations_1e14_per_cm2": {"Ge": 3.63, "Mo": 3.63}, "method": "Learned potentials made this structure. NEP89 quenched the two films, and PET-MAD relaxed them, and then, with every mass set to 25 u, melted the middle of the stack at 5000 K, held it at 3200 K for 4.5 ps, cooled it to 1400 K in 9 ps and then to 100 K, and relaxed it. r²SCAN at 500 eV (PAW, Γ point, dipole correction) then relaxed it for up to 12 steps, towards 0.12 eV/Å. Atoms tagged 0 stayed where the potentials put them, and those tagged 2 moved as one body. The undoped stacks' and crystalline oxides' values were calculated beforehand in the DFT code, with the same PAW files. A threshold shift is the vacuum step of a blank, which is the same stack with a layer of HfO₂, less this stack's.", "check_against_measurements": "This method missed its check: for six elements, differences between mean shifts were 0.32 V off, where 0.25 was allowed and predicting no change gives 0.44. That supports a large change's direction, and not its size. The other quantities are unchecked. No measured shift was compared for Ge. No measured shift was compared for Mo.", "limits": "There is no silicon channel, gate metal or fixed charge, and the layer was put at the interface by hand. The potentials have no explicit long-range electrostatics. PET-MAD's energies favour large dipoles more than r²SCAN's do, so it probably exaggerates differences between layers. The slab's free faces can set its gap. The melt's height is fixed by an assumed volume for each oxide, which the added thickness mostly repeats.", "note": "This is one small glass. Its step scatters from glass to glass by 0.6 to 1.2 V, depending on the layer, so only the mean of many is a prediction. A state's shares are as the DFT code divides it among the atoms, and another division would give other shares.", "zero_of_the_shifts": "The blank only adds HfO₂ to HfO₂, which should shift nothing, yet its vacuum step lies 0.26 ± 0.05 V from that of the stack with no layer, for an unknown cause. So the zero of these shifts is unsure by about that much, and those from the blank were mostly more negative than the measured ones.", "threshold_shift_of_all_cells_V": {"mean": -0.362, "standard_error": 0.067, "cells": 127, "mean_from_the_stack_with_no_layer": -0.097}, "r2SCAN": {"vacuum_step_hafnia_less_silica_eV": 0.256, "slab_gap_eV": 1.279, "highest_filled_state_shares": {"O": 0.96, "Si": 0.0, "Hf": 0.04, "Ge": 0.0, "Mo": 0.0}, "lowest_empty_state_shares": {"O": 0.36, "Si": 0.02, "Hf": 0.03, "Ge": 0.0, "Mo": 0.6}, "threshold_shift_V": -1.776, "largest_force_left_eV_per_angstrom": 0.088, "dopants": {"Ge": {"effective_coordination_number": 4.23, "oxygen_bond_angstrom": 1.783, "share_of_its_oxygens_on_Si": 0.07, "share_of_its_oxygens_on_Hf": 0.64}, "Mo": {"effective_coordination_number": 3.94, "oxygen_bond_angstrom": 1.775, "share_of_its_oxygens_on_Si": 0.24, "share_of_its_oxygens_on_Hf": 0.35}}, "Si_O_Si_bridges": 45, "oxygens_on_one_Si": 6, "O_O_bonds": 0}, "structure_from_the_learned_potentials": {"cell_angstrom": [10.5, 10.5, 30.0], "elements": "O Si O Si O O O Si O O Si Si O O Si Si O Si O Si O O O O O O Si O O Si Si O Si O O O O O O O O O Si O Si Si Si Si O O O O O O O O Si Si O O O O Si Si O O Si O O O O Si O O Hf O Hf O O O O O O O Hf Hf O Hf O O O O O O O O O O O Hf O Hf O O O Hf Hf O Hf O Hf O O O O Hf O O O O O Hf Hf Hf O Hf O Hf O O O O O Hf Hf O Hf Hf Hf O Hf O Hf O O O O O O O O O O O Ge O Ge O Ge Mo O O O O O Ge O Mo O Mo O Mo", "tags": "1001101011100111000101100011100111001000000110010111100010001011001111101211211111111112221221112222222121112221222121212221111122212112222111221111111111111111111111111111", "positions_angstrom": [[6.263, 1.361, 11.937], [8.084, 5.656, 6.564], [2.458, 1.23, 7.761], [10.032, 2.099, 12.816], [4.103, 6.143, 9.906], [4.621, 7.228, 5.469], [2.067, 3.297, 9.827], [8.967, 0.831, 7.149], [4.025, 7.45, 12.098], [6.06, 8.39, 10.602], [3.647, 3.927, 12.87], [7.81, 8.662, 6.766], [7.625, 8.585, 8.399], [8.457, 5.898, 10.795], [3.15, 6.401, 11.207], [6.734, 9.339, 9.502], [8.011, 5.58, 8.193], [2.859, 3.557, 5.731], [8.404, 7.239, 6.237], [7.444, 5.259, 11.906], [5.014, 1.647, 7.207], [9.703, 0.93, 19.667], [0.5, 3.117, 12.033], [6.356, 9.006, 6.134], [0.539, 3.223, 7.929], [4.599, 8.04, 7.933], [5.742, 2.688, 11.124], [9.876, 4.017, 9.883], [6.473, 6.484, 12.334], [5.016, 5.669, 5.883], [3.93, 6.607, 8.359], [7.657, 10.436, 10.268], [1.233, 7.387, 9.188], [2.822, 5.107, 12.098], [9.648, 1.973, 6.2], [4.716, 5.544, 7.461], [0.693, 1.304, 10.205], [10.43, 6.488, 8.917], [6.643, 5.344, 5.799], [5.637, 10.237, 8.722], [2.336, 6.854, 8.117], [2.965, 3.714, 7.343], [6.07, 1.26, 8.354], [6.645, 4.02, 11.253], [5.614, 7.787, 12.013], [10.417, 3.417, 6.41], [4.815, 8.59, 6.403], [9.895, 9.836, 12.54], [9.85, 0.458, 8.443], [10.138, 9.603, 10.973], [8.277, 10.053, 12.765], [2.671, 3.001, 13.805], [1.783, 7.093, 10.699], [3.967, 4.629, 5.136], [7.546, 1.38, 7.707], [0.984, 8.976, 9.008], [7.688, 0.662, 11.71], [3.644, 0.997, 6.618], [3.87, 9.921, 6.188], [9.304, 4.615, 6.18], [4.283, 2.987, 11.715], [1.226, 3.705, 5.428], [9.209, 5.466, 9.401], [0.557, 2.97, 10.41], [8.76, 9.914, 6.361], [3.258, 1.998, 5.372], [0.219, 10.325, 9.626], [5.664, 8.917, 13.227], [5.8, 2.289, 9.565], [9.736, 8.477, 16.31], [0.18, 0.634, 13.106], [2.073, 2.758, 8.295], [6.91, 1.208, 19.981], [3.233, 9.12, 23.042], [4.827, 5.298, 15.684], [6.066, 3.06, 18.395], [1.48, 8.006, 23.327], [6.107, 0.864, 17.169], [7.112, 7.694, 19.543], [7.601, 9.904, 18.512], [2.097, 1.376, 16.045], [1.37, 10.158, 18.065], [4.602, 10.486, 20.89], [8.14, 7.166, 14.485], [10.313, 9.807, 20.715], [3.293, 8.91, 20.682], [0.325, 5.058, 20.105], [10.231, 0.093, 24.43], [8.48, 4.19, 24.856], [4.979, 4.19, 24.864], [8.559, 3.029, 21.325], [8.482, 1.384, 24.805], [1.483, 9.444, 24.854], [3.184, 7.097, 19.581], [6.477, 5.097, 19.838], [9.666, 0.91, 16.932], [10.23, 9.12, 23.041], [8.479, 9.442, 24.856], [4.98, 6.633, 24.806], [3.232, 5.34, 24.432], [10.228, 1.343, 22.845], [3.233, 0.089, 24.433], [1.478, 6.634, 24.799], [8.448, 9.347, 21.236], [1.477, 1.386, 24.803], [6.714, 3.182, 20.55], [7.319, 4.685, 17.781], [8.52, 3.362, 18.95], [6.731, 0.091, 24.432], [3.233, 3.87, 23.041], [8.479, 2.755, 23.33], [1.556, 2.658, 21.185], [6.727, 3.871, 23.043], [3.232, 1.343, 22.85], [4.981, 9.441, 24.86], [10.307, 3.157, 20.29], [6.725, 6.594, 22.85], [8.793, 1.858, 11.76], [6.728, 9.122, 23.04], [1.386, 8.124, 21.174], [10.23, 6.592, 22.846], [8.479, 8.006, 23.33], [6.729, 5.339, 24.434], [8.458, 8.008, 18.062], [4.857, 2.815, 21.185], [8.08, 1.438, 18.27], [5.115, 8.026, 21.175], [1.09, 6.747, 19.592], [1.483, 4.192, 24.856], [3.232, 6.594, 22.849], [4.984, 1.384, 24.808], [6.825, 4.858, 15.688], [8.482, 6.631, 24.8], [3.258, 1.568, 20.704], [5.353, 6.754, 19.463], [10.232, 3.868, 23.041], [4.981, 8.003, 23.331], [1.482, 2.754, 23.329], [10.232, 5.34, 24.429], [0.204, 6.037, 14.996], [6.582, 9.676, 20.478], [10.146, 8.27, 19.296], [4.98, 2.753, 23.333], [6.729, 1.345, 22.848], [4.24, 3.089, 16.277], [6.912, 8.327, 16.656], [4.607, 9.778, 15.99], [8.083, 4.667, 13.29], [3.595, 1.63, 18.675], [0.931, 2.499, 18.588], [1.167, 6.359, 17.633], [0.858, 3.584, 16.163], [2.79, 9.285, 13.986], [9.483, 2.666, 14.228], [4.854, 2.078, 17.62], [5.41, 5.834, 17.61], [1.146, 5.306, 16.316], [2.794, 5.001, 15.738], [2.504, 3.053, 15.535], [0.869, 1.146, 17.431], [4.768, 4.595, 13.817], [8.077, 2.985, 16.54], [10.364, 8.534, 13.392], [1.94, 10.479, 20.648], [6.664, 2.373, 14.288], [5.928, 9.554, 17.355], [8.651, 6.094, 17.649], [7.844, 3.438, 14.759], [5.018, 8.987, 18.762], [4.309, 8.818, 14.522], [4.28, 7.152, 15.124], [9.718, 7.57, 14.822]]}, "structure_after_r2SCAN": {"cell_angstrom": [10.5, 10.5, 30.0], "elements": "O Si O Si O O O Si O O Si Si O O Si Si O Si O Si O O O O O O Si O O Si Si O Si O O O O O O O O O Si O Si Si Si Si O O O O O O O O Si Si O O O O Si Si O O Si O O O O Si O O Hf O Hf O O O O O O O Hf Hf O Hf O O O O O O O O O O O Hf O Hf O O O Hf Hf O Hf O Hf O O O O Hf O O O O O Hf Hf Hf O Hf O Hf O O O O O Hf Hf O Hf Hf Hf O Hf O Hf O O O O O O O O O O O Ge O Ge O Ge Mo O O O O O Ge O Mo O Mo O Mo", "tags": "1001101011100111000101100011100111001000000110010111100010001011001111101211211111111112221221112222222121112221222121212221111122212112222111221111111111111111111111111111", "positions_angstrom": [[6.333, 1.398, 11.972], [8.084, 5.656, 6.564], [2.458, 1.23, 7.761], [10.107, 2.148, 12.836], [4.113, 6.147, 9.9], [4.621, 7.228, 5.469], [2.086, 3.326, 9.811], [8.967, 0.831, 7.149], [4.043, 7.517, 12.064], [6.084, 8.395, 10.59], [3.751, 4.003, 12.944], [7.81, 8.662, 6.766], [7.625, 8.585, 8.399], [8.471, 5.921, 10.796], [3.183, 6.429, 11.215], [6.753, 9.359, 9.512], [8.011, 5.58, 8.193], [2.859, 3.557, 5.731], [8.404, 7.239, 6.237], [7.464, 5.287, 11.924], [5.014, 1.647, 7.207], [9.975, 1.14, 19.703], [0.568, 3.147, 12.019], [6.356, 9.006, 6.134], [0.539, 3.223, 7.929], [4.599, 8.04, 7.933], [5.784, 2.708, 11.15], [9.884, 4.025, 9.883], [6.478, 6.508, 12.329], [5.016, 5.669, 5.883], [3.93, 6.607, 8.359], [7.676, 10.452, 10.288], [1.236, 7.384, 9.195], [2.908, 5.15, 12.137], [9.648, 1.973, 6.2], [4.716, 5.544, 7.461], [0.732, 1.33, 10.162], [10.43, 6.488, 8.917], [6.643, 5.344, 5.799], [5.637, 10.237, 8.722], [2.336, 6.854, 8.117], [2.965, 3.714, 7.343], [6.07, 1.26, 8.354], [6.692, 4.037, 11.251], [5.634, 7.824, 12.016], [10.417, 3.417, 6.41], [4.815, 8.59, 6.403], [9.973, 9.879, 12.564], [9.85, 0.458, 8.443], [10.191, 9.65, 10.988], [8.355, 10.092, 12.784], [2.768, 3.108, 13.899], [1.795, 7.082, 10.698], [3.967, 4.629, 5.136], [7.546, 1.38, 7.707], [0.984, 8.976, 9.008], [7.752, 0.691, 11.732], [3.644, 0.997, 6.618], [3.87, 9.921, 6.188], [9.304, 4.615, 6.18], [4.346, 3.022, 11.787], [1.226, 3.705, 5.428], [9.208, 5.473, 9.409], [0.582, 2.989, 10.405], [8.76, 9.914, 6.361], [3.258, 1.998, 5.372], [0.242, 10.342, 9.62], [5.754, 8.964, 13.201], [5.809, 2.273, 9.588], [9.9, 8.645, 16.298], [0.253, 0.683, 13.119], [2.073, 2.758, 8.295], [7.171, 1.437, 20.034], [3.495, 9.366, 23.1], [4.981, 5.416, 15.754], [6.241, 3.299, 18.453], [1.742, 8.252, 23.386], [6.319, 1.087, 17.222], [7.345, 7.918, 19.581], [7.834, 10.12, 18.553], [2.292, 1.547, 16.172], [1.619, 10.32, 18.218], [4.85, 10.718, 20.929], [8.226, 7.312, 14.533], [10.586, 10.01, 20.788], [3.539, 9.15, 20.756], [0.589, 5.3, 20.112], [10.493, 0.338, 24.489], [8.742, 4.436, 24.915], [5.241, 4.436, 24.922], [8.818, 3.274, 21.375], [8.744, 1.63, 24.864], [1.745, 9.69, 24.913], [3.415, 7.348, 19.622], [6.727, 5.336, 19.852], [9.925, 1.078, 17.013], [10.492, 9.366, 23.1], [8.741, 9.688, 24.915], [5.242, 6.879, 24.865], [3.494, 5.586, 24.491], [10.49, 1.589, 22.904], [3.495, 0.335, 24.492], [1.74, 6.88, 24.858], [8.705, 9.588, 21.272], [1.739, 1.632, 24.861], [6.969, 3.415, 20.607], [7.516, 4.883, 17.826], [8.728, 3.581, 18.998], [6.993, 0.336, 24.491], [3.495, 4.116, 23.1], [8.741, 3.0, 23.389], [1.817, 2.925, 21.248], [6.989, 4.117, 23.101], [3.494, 1.589, 22.909], [5.243, 9.687, 24.918], [10.57, 3.408, 20.37], [6.987, 6.84, 22.909], [8.861, 1.885, 11.783], [6.99, 9.368, 23.099], [1.613, 8.36, 21.215], [10.492, 6.838, 22.905], [8.741, 8.251, 23.389], [6.991, 5.585, 24.493], [8.691, 8.213, 18.107], [5.111, 3.052, 21.238], [8.37, 1.633, 18.353], [5.364, 8.257, 21.215], [1.338, 6.999, 19.624], [1.745, 4.438, 24.915], [3.494, 6.839, 22.907], [5.246, 1.63, 24.867], [6.97, 4.966, 15.72], [8.744, 6.877, 24.859], [3.508, 1.811, 20.784], [5.578, 6.989, 19.498], [10.494, 4.114, 23.1], [5.243, 8.249, 23.39], [1.744, 3.0, 23.387], [10.494, 5.586, 24.488], [0.28, 6.126, 15.064], [6.831, 9.904, 20.538], [10.364, 8.479, 19.344], [5.242, 2.999, 23.392], [6.991, 1.591, 22.907], [4.388, 3.29, 16.366], [7.15, 8.552, 16.695], [4.86, 9.956, 16.011], [8.142, 4.744, 13.297], [3.803, 1.82, 18.742], [1.189, 2.719, 18.687], [1.366, 6.612, 17.646], [1.015, 3.762, 16.285], [2.958, 9.409, 14.089], [9.615, 2.767, 14.236], [5.062, 2.279, 17.695], [5.601, 6.039, 17.63], [1.293, 5.491, 16.385], [2.926, 5.18, 15.764], [2.644, 3.221, 15.636], [1.103, 1.315, 17.59], [4.878, 4.68, 13.871], [8.304, 3.152, 16.582], [10.479, 8.585, 13.392], [2.188, 10.724, 20.765], [6.827, 2.43, 14.382], [6.171, 9.781, 17.399], [8.835, 6.304, 17.646], [7.988, 3.539, 14.817], [5.254, 9.205, 18.793], [4.492, 8.956, 14.59], [4.47, 7.291, 15.176], [9.821, 7.671, 14.858]]}, "run_times": ["melt and quench of 2 cells with the learned potential PET-MAD, 64 runs (172 atoms): 2,213 to 8,244 s each on 4 vCPUs (AMD EPYC, Intel Xeon).", "r²SCAN relaxation, 128 runs (172 atoms): 115 to 1,035 s each on 16 vCPUs (AMD EPYC, Intel Xeon).", "HSE06 single point, 4 runs (172 atoms): 483 to 725 s each on 16 vCPUs (AMD EPYC, Intel Xeon)."]}